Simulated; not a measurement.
{"formula": "Mn2ScO4", "space_group": "Imma", "property": "relaxed structure and formation energy", "method": {"name": "r²SCAN+U (U = 1.7 eV on Mn)", "program": "dft", "known_error": "On oxides and halides with a U in our tests, it missed measured formation enthalpies by 0.03 eV per atom and volumes by 1% on average. Its competing phases and elements may have used any of our builds. Put on one zero, their energies agreed within 0.13 meV per atom in nine of ten, but about one magnetic run in fifty ended in another state."}, "notes": ["A learned potential took the relaxation's first steps, and DFT finished it. No distortion of lower symmetry was looked for, except any that an order of spins or orbitals brings, so the crystal may be unstable against one.", "The hull is built from a list of measured and predicted phases of these elements, in the same method. Most of those were relaxed by a learned potential and then loosely by DFT, which in a few left the potential's cell as it was.", "The energies of the metals with a U, and of O₂, F₂ and Cl₂, each have a shift that is fitted to measured formation enthalpies.", "A label such as Mn1 counts that element's sites, in the structure's order.", "The formation energy is relative to Mn's fitted energy, hcp Sc (ferromagnetic in r²SCAN, unlike the real metal; the moments lower that metal by about 40 meV per Sc atom) and O₂'s fitted energy.", "Our list of phases has no other structure of this formula, so none was compared.", "The relaxed crystal is itself among the listed phases, one from the Materials Project.", "In our tests on oxides, the gap in r²SCAN with a U missed measured ones by 0.5 eV on average, and was about as often too wide as too narrow.", "r²SCAN+U can choose the wrong magnetic order, or give one to a crystal that really has none."], "caution": "Some of these results are doubtful; see the notes after them.", "structure": {"cell": {"a": 5.908, "b": 6.185, "c": 9.026}, "sites": [["Mn", "4c", 0.25, 0.25, 0.25], ["Mn", "4e", 0, 0.25, 0.6323], ["Sc", "4a", 0, 0, 0], ["O", "8h", 0, 0.0381, 0.2392], ["O", "8i", 0.2322, 0.25, 0.0034]], "relaxed_in": "r²SCAN+U (U = 1.7 eV on Mn)", "before_relaxation": {"source": "a calculated one from the Materials Project", "space_group": "Imma", "cell": {"a": 6.012, "b": 6.238, "c": 9.143}, "sites": [["Mn", "4c", 0.25, 0.25, 0.25], ["Mn", "4e", 0, 0.25, 0.6296], ["Sc", "4a", 0, 0, 0], ["O", "8h", 0, 0.0363, 0.239], ["O", "8i", 0.2303, 0.25, 0.0044]]}}, "values": {"formation_energy_eV_per_atom": -2.685, "energy_above_hull_meV_per_atom": 36, "band_gap_eV": 0.94, "gap_is_direct": false, "least_direct_gap_eV": 1.04, "density_g_per_cm3": 4.41, "volume_Å3_per_atom": 11.78, "magnetic_order": "antiferromagnetic", "kind_of_order_is_decided_in_this_method": true, "net_moment_μB_per_formula_unit": 0.0, "dimensions_of_bonding": 3, "is_polar": false, "nearest_neighbours_Å": {"Mn–O": 1.98, "Sc–O": 2.07}, "neighbours": {"Mn1": "6 O (4 at 1.98 and 2 at 2.23 Å) [MnO₆ octahedron, uneven bonds, angles 83 to 97°]", "Mn2": "4 O (2 at 2.00 and 2 at 2.13 Å) [MnO₄ tetrahedron, angles 105 to 114°]", "Sc": "6 O (4 at 2.07 and 2 at 2.17 Å) [ScO₆ octahedron, angles 83 to 97°]", "O1": "3 Mn (2 at 1.98 and 1 at 2.13 Å) and 1 Sc at 2.17 Å", "O2": "2 Mn at 2.00 and 2.23 Å and 2 Sc at 2.07 Å"}, "shortest_distances_of_other_pairs_Å": {"Mn–Mn": 2.95, "Sc–Sc": 3.09, "Mn–Sc": 3.11}, "lowest_mixture_of_other_formulas": [{"formula": "Mn3O4", "space_group": "I4_1/amd", "share_of_atoms": 0.5, "formation_energy_eV_per_atom": -2.061}, {"formula": "MnSc2O4", "space_group": "Fd-3m", "share_of_atoms": 0.5, "formation_energy_eV_per_atom": -3.382, "structure_is_from": "OQMD"}], "energy_above_that_mixture_meV_per_atom": 36}, "notes_on_the_results": {"notes": ["Through its 6 O, Mn1 shares edges with 2 Mn and 4 Sc, and corners with 6 Mn (Mn–O–Mn 122 to 125°). Through its 4 O, Mn2 shares corners with 6 Mn (Mn–O–Mn 122 to 125°) and 6 Sc. Through its 6 O, Sc shares edges with 4 Mn and 2 Sc, and corners with 6 Mn.", "Occupations of the d shells' natural orbitals, out of 1 for each spin, with U = 1.7 eV on Mn: Mn1, majority 1.00 × 2, 0.99, 0.98, 0.47 and minority 0.23, 0.16, 0.08, 0.07, 0.06; Mn2, majority 1.00 × 2, 0.99, 0.98, 0.97 and minority 0.09, 0.07, 0.06, 0.04, 0.03.", "The electrons with a U may settle in several states, and this is the lowest that a search found in this cell.", "The band gap is indirect, from Γ to a point near k = (0.51, 0.47, 0.49). The least direct gap lies at a point near k = (0.51, 0.47, 0.49). Here k is in the reciprocal axes of the conventional cell."]}, "run_times": {"relaxation_and_ground_state": ["The learned potential PET-OMat, first guess at the structure, which DFT may not use (14 atoms): 9 s on 4 vCPUs (Intel Xeon).", "r²SCAN+U single point, 14 runs (spin-polarised): from 11 s (14 atoms, 72 k-points, light settings) to 28 s (28 atoms, 36 k-points, light settings) on 4 vCPUs (AMD EPYC), summing to 3.7 min.", "r²SCAN+U single point, 10 runs (spin-polarised): from 9 s (28 atoms, 48 k-points, light settings) to 25 s (28 atoms, 64 k-points, light settings) on 16 vCPUs (AMD EPYC), summing to 2.8 min.", "r²SCAN+U search for the lowest filling of the orbitals, 2 runs (14 atoms, 16 k-points, spin-polarised, light settings): 11 to 33 s each on 4 vCPUs (AMD EPYC).", "r²SCAN+U relaxation, 4 runs (spin-polarised): from 14 s (14 atoms, 5×5×5 k-mesh, 6 steps) to 33 s (28 atoms, 30 k-points, 6 steps) on 16 vCPUs (AMD EPYC), summing to 81 s.", "r²SCAN+U single point with band energies, 3 runs (14 atoms, 245 k-points, spin-polarised): from 17 s (bands at 30 k-points) to 39 s (bands at 241 k-points) on 16 vCPUs (AMD EPYC), summing to 74 s.", "Together these used 1.7 vCPU-hours."]}}